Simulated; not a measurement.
{"formula": "RbCoNpS3", "space_group": "P2_1/m", "property": "orbital make-up of the electronic states", "method": {"name": "r²SCAN+rVV10, with Löwdin's projections of the states", "program": "our DFT code", "known_error": "In our tests on 61 crystals, our DFT code and VASP agreed within 0.05 eV on a centre and 1 point on a share nine times in ten, but another choice of orbitals often changes a share by 10 to 60% of itself, and typically moves a centre by 0.1 eV, or by 0.3 for an early metal's d and 0.7 for a metal's p."}, "notes": ["Our DFT code projects the states on free atoms' orbitals, made orthogonal by Löwdin's method, and our own script averages over energy, so counts and shares are approximate.", "A shell's centre is the mean energy of the middle 80% of its filled states, over all its element's atoms, and its marks are the means around their 10% and 90% points. Its count includes its share of the bonds, so a formally empty shell has one too.", "Energies are from the valence-band top, and states are counted down to −12 eV, or −17 for Rb 4p, Np 6d and S 3p. A shell may have gaps between its marks, so its centre is a mean and needn't be a level. Weight in a distant band can pull a mark far out, and the centre too.", "In reality the 5f states of Np are much changed by spin–orbit coupling and by correlation, which are left out, so their figures are only a rough guide.", "The shares of the highest filled and the lowest empty state are means over any states that are degenerate with them. Those within 0.3 eV can differ, since a flatter band nearby can outweigh that state.", "The rest of the states lies in shells that aren't named, such as most elements' outer s, or in no orbital, as between the atoms. Most metals' empty p shells aren't projected on, so their neighbours' counts and shares take in part of that weight.", "The d shell of Np is wide enough to take in part of the neighbours' states, so its weight in the filled states can be too high.", "These states are calculated without spin–orbit coupling, which would split Rb 4p.", "The remaining notes are on the crystal's structure and ground state.", "A partly filled 5f shell has several states in r²SCAN, and a calculation can end in one that is up to 0.1 eV per atom above the lowest, with another gap and another ranking of the magnetic orders.", "The ground state's moments on neptunium are the spins alone, without the orbital moments that spin–orbit coupling brings. The real moments on neptunium, and their order, may be quite different, or they may vanish.", "r²SCAN puts the filled 5f levels of neptunium too high and the empty ones too low, so the real gap may be much wider than r²SCAN's.", "r²SCAN+rVV10 can choose the wrong magnetic order, or give one to a crystal that really has none."], "caution": "The crystal's structure or ground state is in some doubt; see the notes after the results.", "values": {"filled_shells": {"Rb 4p": {"electrons_per_atom": 6.0, "centre_eV": -11.37, "lower_mark_eV": -11.7, "upper_mark_eV": -11.2}, "Co 3d": {"electrons_per_atom": 7.6, "centre_eV": -2.32, "lower_mark_eV": -4.6, "upper_mark_eV": -0.5}, "Np 6d": {"electrons_per_atom": 2.3, "centre_eV": null, "lower_mark_eV": null, "upper_mark_eV": -1.8}, "Np 5f": {"electrons_per_atom": 4.0, "centre_eV": -1.01, "lower_mark_eV": -2.6, "upper_mark_eV": -0.4}, "S 3p": {"electrons_per_atom": 4.7, "centre_eV": -3.35, "lower_mark_eV": -5.0, "upper_mark_eV": -1.6}}, "shares_within_0.3_eV_of_the_valence_band_top_percent": {"Np 5f": 43, "Co 3d": 35, "S 3p": 14, "Np 6d": 4, "the rest": 5}, "shares_within_0.3_eV_of_the_conduction_band_bottom_percent": {"Np 5f": 65, "Co 3d": 15, "S 3p": 14, "Np 6d": 3, "the rest": 3}, "shares_of_the_highest_filled_state_percent": {"Np 5f": 46, "Co 3d": 31, "S 3p": 15, "Np 6d": 3, "the rest": 5}, "shares_of_the_lowest_empty_state_percent": {"Np 5f": 64, "Co 3d": 17, "S 3p": 13, "Np 6d": 3, "the rest": 4}}, "structure": {"cell": {"a": 9.014, "b": 3.956, "c": 9.221, "beta": 109}, "sites": [["Rb", "2e", 0.2057, 0.25, 0.2414], ["Co", "2e", 0.0765, 0.25, 0.5992], ["Np", "2e", 0.6789, 0.25, 0.1588], ["S", "2e", 0.1205, 0.25, 0.8581], ["S", "2e", 0.5365, 0.25, 0.8448], ["S", "2e", 0.8142, 0.25, 0.4653]], "relaxed_in": "r²SCAN+rVV10", "starting_structure": "a calculated one from the Alexandria database"}, "ground_state": {"method": "r²SCAN+rVV10", "program": "our DFT code", "energy_above_hull_meV_per_atom": 18, "magnetic_order": "antiferromagnetic"}, "notes_on_the_results": {"notes": ["Part of Np 6d lies far down, among the s bands, which pull its lower mark down to −13.0 eV, and can pull its centre too, which comes out at −4.87 eV, so neither is given as a value.", "The highest energy at which Rb 4p holds most of the states is −11.14 eV, and the next band begins 5.30 eV above that.", "The remaining notes are on the crystal's structure and ground state.", "In its magnetic order, a distortion shifts atoms by up to 0.02 Å, which is averaged out in the structure that is given."]}, "run_times": {"this_property": ["Our DFT code, r²SCAN+rVV10 single point with density of states (24 atoms, 80 k-points, 392-point k-mesh for the density of states, spin-polarised): 9.8 min on 16 vCPUs (Intel Xeon)."]}}